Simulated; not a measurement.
{"series": "The ions of B(NHtBu)X2, in the gas", "what_changes": "the ligand X", "about": "These values are gathered from the members' own records, and the series may have further members that aren't given here. A pair of members is compared in the methods that have both. The methods disagree on it if two put it in opposite orders, each by more than any stated margin, and it's otherwise too close to tell if one is within that margin. Signs are counted likewise. A percentage is null where the mean size is within the margin. Agreement between methods doesn't show that they're right.", "quantities": [{"quantity": "the vertical ionisation energy, in eV", "methods_and_checks": ["Single points in PySCF, in a triple-zeta basis with diffuse functions (quadruple zeta for CCSD(T)), on ωB97X-D3(BJ) structures, with a shared spin–orbit shift and, unless the value is vertical, zero-point energy. A member may never have been made. The check that follows covers only the members that are marked as within it. On 58 measured vertical ionisation energies of main-group molecules (all closed-shell, and mostly halides, hydrides and organics), ωB97M-V is off by a mean of 0.14 eV (1.3%), which passes the limit of 3% that was set beforehand, as do its trends."], "members": [{"member": "BH2(NHtBu) (X = H)", "note": "It's within the check.", "ωB97M-V": 9.87, "PBE0-D3(BJ)": 9.69, "r²SCAN-D4": 9.61, "B2GP-PLYP-D3(BJ)": 9.88, "CCSD(T)": 9.98}, {"member": "BMe2(NHtBu) (X = Me)", "note": "It's within the check.", "ωB97M-V": 9.28, "PBE0-D3(BJ)": 9.08, "r²SCAN-D4": 8.97, "B2GP-PLYP-D3(BJ)": 9.3, "CCSD(T)": 9.41}, {"member": "BCl2(NHtBu) (X = Cl)", "note": "It's within the check.", "ωB97M-V": 9.81, "PBE0-D3(BJ)": 9.58, "r²SCAN-D4": 9.41, "B2GP-PLYP-D3(BJ)": 9.83, "CCSD(T)": 9.93}], "agreement": {"margin": 0.05, "all methods": {"on_each_member's_sign": {"agree": 3, "disagree": 0}, "on_each_pair's_order": {"agree": 2, "disagree": 0, "too_close_to_tell": 1}}, "PBE0-D3(BJ) against ωB97M-V": {"on_each_member's_sign": {"agree": 3, "disagree": 0}, "on_each_pair's_order": {"agree": 3, "disagree": 0}, "mean_difference": -0.203, "mean_absolute_difference_as_percent_of_the_mean_size": 2.1, "mean_absolute_difference_in_changes_between_members_as_percent_of_their_mean_size": 8.5}, "r²SCAN-D4 against ωB97M-V": {"on_each_member's_sign": {"agree": 3, "disagree": 0}, "on_each_pair's_order": {"agree": 3, "disagree": 0}, "mean_difference": -0.323, "mean_absolute_difference_as_percent_of_the_mean_size": 3.3, "mean_absolute_difference_in_changes_between_members_as_percent_of_their_mean_size": 23.7}, "B2GP-PLYP-D3(BJ) against ωB97M-V": {"on_each_member's_sign": {"agree": 3, "disagree": 0}, "on_each_pair's_order": {"agree": 2, "disagree": 0, "too_close_to_tell": 1}, "mean_difference": 0.0167, "mean_absolute_difference_as_percent_of_the_mean_size": 0.2, "mean_absolute_difference_in_changes_between_members_as_percent_of_their_mean_size": 1.7}, "CCSD(T) against ωB97M-V": {"on_each_member's_sign": {"agree": 3, "disagree": 0}, "on_each_pair's_order": {"agree": 2, "disagree": 0, "too_close_to_tell": 1}, "mean_difference": 0.12, "mean_absolute_difference_as_percent_of_the_mean_size": 1.2, "mean_absolute_difference_in_changes_between_members_as_percent_of_their_mean_size": 3.4}}}, {"quantity": "the adiabatic ionisation energy, in eV", "methods_and_checks": ["Single points in PySCF, in a triple-zeta basis with diffuse functions (quadruple zeta for CCSD(T)), on ωB97X-D3(BJ) structures, with a shared spin–orbit shift and, unless the value is vertical, zero-point energy. A member may never have been made. Each ion has the lowest form that any start reached. Other isomers weren't searched for, and may lie lower. The check that follows covers only the members that are marked as within it. On 34 measured adiabatic ionisation energies of main-group molecules (mostly small hydrides, halides and alkyls, and none of Ga, In, Sn or Zn), ωB97M-V is off by a mean of 0.16 eV (1.6%), which passes the limit of 3% that was set beforehand, as do its trends."], "members": [{"member": "BH2(NHtBu) (X = H)", "ωB97M-V": 9.29, "PBE0-D3(BJ)": 9.12, "r²SCAN-D4": 9.01, "B2GP-PLYP-D3(BJ)": 9.29, "CCSD(T)": 9.41}, {"member": "BMe2(NHtBu) (X = Me)", "ωB97M-V": 8.59, "PBE0-D3(BJ)": 8.39, "r²SCAN-D4": 8.26, "B2GP-PLYP-D3(BJ)": 8.58, "CCSD(T)": 8.71}, {"member": "BCl2(NHtBu) (X = Cl)", "ωB97M-V": 9.33, "PBE0-D3(BJ)": 9.14, "r²SCAN-D4": 9.01, "B2GP-PLYP-D3(BJ)": 9.32, "CCSD(T)": 9.42}], "agreement": {"margin": 0.05, "all methods": {"on_each_member's_sign": {"agree": 3, "disagree": 0}, "on_each_pair's_order": {"agree": 2, "disagree": 0, "too_close_to_tell": 1}}, "PBE0-D3(BJ) against ωB97M-V": {"on_each_member's_sign": {"agree": 3, "disagree": 0}, "on_each_pair's_order": {"agree": 2, "disagree": 0, "too_close_to_tell": 1}, "mean_difference": -0.187, "mean_absolute_difference_as_percent_of_the_mean_size": 2.1, "mean_absolute_difference_in_changes_between_members_as_percent_of_their_mean_size": 4.1}, "r²SCAN-D4 against ωB97M-V": {"on_each_member's_sign": {"agree": 3, "disagree": 0}, "on_each_pair's_order": {"agree": 2, "disagree": 0, "too_close_to_tell": 1}, "mean_difference": -0.31, "mean_absolute_difference_as_percent_of_the_mean_size": 3.4, "mean_absolute_difference_in_changes_between_members_as_percent_of_their_mean_size": 6.8}, "B2GP-PLYP-D3(BJ) against ωB97M-V": {"on_each_member's_sign": {"agree": 3, "disagree": 0}, "on_each_pair's_order": {"agree": 2, "disagree": 0, "too_close_to_tell": 1}, "mean_difference": -0.00667, "mean_absolute_difference_as_percent_of_the_mean_size": 0.1, "mean_absolute_difference_in_changes_between_members_as_percent_of_their_mean_size": 1.4}, "CCSD(T) against ωB97M-V": {"on_each_member's_sign": {"agree": 3, "disagree": 0}, "on_each_pair's_order": {"agree": 2, "disagree": 0, "too_close_to_tell": 1}, "mean_difference": 0.11, "mean_absolute_difference_as_percent_of_the_mean_size": 1.2, "mean_absolute_difference_in_changes_between_members_as_percent_of_their_mean_size": 4.1}}}, {"quantity": "the peak of the total cross section for ionisation by electrons, in Å²", "methods_and_checks": ["The binary-encounter-Bethe (BEB) model, on PySCF's Hartree–Fock orbitals with its threshold moved to DFT's ionisation energy, or on G₀W₀'s levels from ωB97X-D3(BJ). Both have core potentials beyond Ne. On 13 measured peak cross sections of main-group molecules (etchants, CO2 and halides of Si, Ga, Ge and Sn), BEB on Hartree–Fock's levels is off by a mean of 1.54 Å² (20.6%), and it misses the limits that were set beforehand (20% in values, 50% in their differences, and 85% of those with the right sign). On those 13, BEB on G₀W₀'s levels is off by 22.7%, and misses the limits too. On 7 more (alcohols, oxides of nitrogen and C2H2), which are too few to judge, the two are off by 12.5% and 20.6%, or 16.1% and 19.5% with a rough value for SiMe4."], "members": [{"member": "BH2(NHtBu) (X = H)", "BEB on Hartree–Fock's levels": 15.0, "BEB on G₀W₀'s levels": 16.5}, {"member": "BMe2(NHtBu) (X = Me)", "BEB on Hartree–Fock's levels": 20.3, "BEB on G₀W₀'s levels": 22.6}, {"member": "BCl2(NHtBu) (X = Cl)", "BEB on Hartree–Fock's levels": 19.8, "BEB on G₀W₀'s levels": 22.2}], "agreement": {"BEB on G₀W₀'s levels against BEB on Hartree–Fock's levels": {"on_each_member's_sign": {"agree": 3, "disagree": 0}, "on_each_pair's_order": {"agree": 3, "disagree": 0}, "mean_difference": 2.07, "mean_absolute_difference_as_percent_of_the_mean_size": 11.3, "mean_absolute_difference_in_changes_between_members_as_percent_of_their_mean_size": 17.0}}}, {"quantity": "the mean static electronic polarisability, in Å³", "methods_and_checks": ["ωB97M-V without its VV10 term, in PySCF, with all electrons in x2c-TZVPPall and diffuse functions. The polarisability is the electronic part alone, from the dipole in small static fields. The check that follows covers only the members that are marked as within it. On 16 measured polarisabilities (of hydrides, halides, three metallocenes and OsO4), ωB97M-V is off by a mean of 0.31 Å³ (3.6%), which passes the limit of 6% that was set beforehand, as do its trends."], "members": [{"member": "BH2(NHtBu) (X = H)", "ωB97M-V": 11.2}, {"member": "BMe2(NHtBu) (X = Me)", "ωB97M-V": 14.8}, {"member": "BCl2(NHtBu) (X = Cl)", "ωB97M-V": 14.9}]}]}